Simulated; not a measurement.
{"material": "amorphous Pr₀.₅Si₀.₅O₁.₀₇N₀.₄₆ on GaN", "family": "amorphous insulators on GaN and silicon carbide", "design": {"channel": "GaN", "host": "Si", "guest": "Pr", "share": 0.5, "nitrogen": 0.3}, "what": "one periodic stack of amorphous Pr₀.₅Si₀.₅O₁.₀₇N₀.₄₆ and GaN(0001), with two interfaces", "formula": "Ga120Pr22H18N142O53Si22", "method": "Quenched from the melt with the learned potential PET-MAD, and partly relaxed in r²SCAN (our DFT code) with the channel's inner planes held. The barriers use this stack's line-up, HSE06 edges for the channel, and dielectric-dependent PBE0 edges for the vibrating glass. The channel is two mirrored halves, whose backs are capped with hydrogen and face each other across a gap.", "check_against_measurements": {"summary": "Barriers for holes were compared with 18 photoemission values from three groups, mostly of simple oxides on GaN. A change of insulator within one group's values was 0.63 eV off, against 1.03 eV for predicting no change, but among the metal oxides alone it was hardly better than predicting no change. Barriers for electrons failed the same check (1.6 eV off, no better than no change), and oxynitrides, the interface's own dipole and the other properties are unchecked.", "properties": {"barrier for holes": {"bar": "missed, with an error in a change of 0.63 eV, where 0.5 was allowed and predicting no change gives 1.03", "least_change_taken_as_resolved": "0.65 eV"}}, "failed": {"barrier for electrons": "an error in a change of 1.63 eV, against a bar of 0.50 and 1.60 for predicting no change"}}, "known_limit": "Against 12 measured cases on GaN and SiC, ten of this method's conduction edges were within about 0.8 eV, as often high as low. MgO's was about 3 eV too low, and that of an oxide of Al and Ti 1.5 eV too high. So a change in the barrier for electrons between insulators was no better than predicting none. Where our DFT code holds a lanthanide's 4f shell in the core, it uses pslibrary's PAW files with an added f projector. That projector was set by agreement with VASP, so a repeat in VASP isn't wholly independent.", "caveats": ["The learned potential treated Pr as La. DFT has Pr with its 4f shell in the core, so the edges leave out any 4f levels.", "By our own rule, a cell is partly crystallised if its cations' strongest Bragg peak is over half a perfect crystal's. Glassy ones have 0.15 to 0.4 of it, and some lie between.", "The hybrid's gaps of these glasses can miss those of real films by about 2 eV either way. Silica's is 9.9 eV against a measured 8.9 (Afanas'ev and Stesmans, 2000), and MgO's barriers on GaN are 2.3 eV for holes and 0.1 for electrons, against a measured 1.2 and 2.8 (Supardan and colleagues, 2019)."], "against_photoemission": "This very pair wasn't compared. In the check's SiO₂ on GaN, the barrier for holes is within 0.1 eV of the median of 2 series of measurements (whose values span 1.2 eV). Nitrogen moves the valence edge, and this design may miss by another amount.", "quench_ps": 13.8, "partly_crystallised": false, "strongest_bragg_peak_of_the_cations": 0.227, "barriers_ev": {"electrons": 1.948, "holes": -0.103}, "r2scan_gap_at_one_k_point_ev": 0.049, "largest_force_left_ev_angstrom": 0.36, "structure_from_learned_potential": {"lattice_angstrom": [[9.567, 5.524, 0.0], [-9.567, 5.524, 0.0], [0.0, 0.0, 48.174]], "sites_fractional": [["Ga", 0.0008, 0.5019, 0.5846], ["Ga", 0.1718, 0.8314, 0.581], ["Ga", 0.9955, 0.9983, 0.5752], ["Ga", 0.1687, 0.3354, 0.5764], ["Ga", 0.3322, 0.6654, 0.5806], ["Ga", 0.3352, 0.1605, 0.5851], ["Ga", 0.4954, 0.4902, 0.5838], ["Ga", 0.6558, 0.8181, 0.5831], ["Ga", 0.5011, 0.9985, 0.5787], ["Ga", 0.6642, 0.3329, 0.5842], ["Ga", 0.8288, 0.6598, 0.5755], ["Ga", 0.8298, 0.167, 0.5834], ["N", 0.1642, 0.6631, 0.5685], ["N", 0.332, 0.9983, 0.5674], ["N", 0.1668, 0.1646, 0.5704], ["N", 0.3335, 0.4988, 0.5674], ["N", 0.499, 0.8301, 0.5674], ["N", 0.4954, 0.3262, 0.5694], ["N", 0.6627, 0.6579, 0.568], ["N", 0.8262, 0.9945, 0.5703], ["N", 0.6679, 0.1692, 0.5687], ["N", 0.8344, 0.4966, 0.5688], ["N", 0.9997, 0.8312, 0.5704], ["N", 0.9989, 0.3323, 0.5701], ["Ga", 0.1664, 0.6655, 0.5282], ["Ga", 0.3338, 0.0007, 0.5278], ["Ga", 0.1698, 0.1677, 0.5274], ["Ga", 0.3353, 0.5015, 0.5273], ["Ga", 0.4996, 0.8329, 0.5276], ["Ga", 0.5, 0.3327, 0.5292], ["Ga", 0.6641, 0.6654, 0.5275], ["Ga", 0.8294, 0.9993, 0.5281], ["Ga", 0.6666, 0.1679, 0.5284], ["Ga", 0.833, 0.497, 0.5279], ["Ga", 0.0012, 0.8322, 0.5269], ["Ga", 0.9985, 0.3336, 0.5283], ["N", 0.0, 0.5, 0.5152], ["N", 0.1667, 0.8333, 0.5152], ["N", 0.0, 0.0, 0.5152], ["N", 0.1667, 0.3333, 0.5152], ["N", 0.3333, 0.6667, 0.5152], ["N", 0.3333, 0.1667, 0.5152], ["N", 0.5, 0.5, 0.5152], ["N", 0.6667, 0.8333, 0.5152], ["N", 0.5, 0.0, 0.5152], ["N", 0.6667, 0.3333, 0.5152], ["N", 0.8333, 0.6667, 0.5152], ["N", 0.8333, 0.1667, 0.5152], ["Ga", 0.0, 0.5, 0.4746], ["Ga", 0.1667, 0.8333, 0.4746], ["Ga", 0.0, 0.0, 0.4746], ["Ga", 0.1667, 0.3333, 0.4746], ["Ga", 0.3333, 0.6667, 0.4746], ["Ga", 0.3333, 0.1667, 0.4746], ["Ga", 0.5, 0.5, 0.4746], ["Ga", 0.6667, 0.8333, 0.4746], ["Ga", 0.5, 0.0, 0.4746], ["Ga", 0.6667, 0.3333, 0.4746], ["Ga", 0.8333, 0.6667, 0.4746], ["Ga", 0.8333, 0.1667, 0.4746], ["N", 0.1667, 0.6667, 0.4613], ["N", 0.3333, 1.0, 0.4613], ["N", 0.1667, 0.1667, 0.4613], ["N", 0.3333, 0.5, 0.4613], ["N", 0.5, 0.8333, 0.4613], ["N", 0.5, 0.3333, 0.4613], ["N", 0.6667, 0.6667, 0.4613], ["N", 0.8333, 1.0, 0.4613], ["N", 0.6667, 0.1667, 0.4613], ["N", 0.8333, 0.5, 0.4613], ["N", 0.0, 0.8333, 0.4613], ["N", 1.0, 0.3333, 0.4613], ["Ga", 0.1667, 0.6667, 0.4207], ["Ga", 0.3333, 1.0, 0.4207], ["Ga", 0.1667, 0.1667, 0.4207], ["Ga", 0.3333, 0.5, 0.4207], ["Ga", 0.5, 0.8333, 0.4207], ["Ga", 0.5, 0.3333, 0.4207], ["Ga", 0.6667, 0.6667, 0.4207], ["Ga", 0.8333, 1.0, 0.4207], ["Ga", 0.6667, 0.1667, 0.4207], ["Ga", 0.8333, 0.5, 0.4207], ["Ga", 0.0, 0.8333, 0.4207], ["Ga", 1.0, 0.3333, 0.4207], ["N", 0.0, 0.5, 0.4074], ["N", 0.1667, 0.8333, 0.4074], ["N", 0.0, 0.0, 0.4074], ["N", 0.1667, 0.3333, 0.4074], ["N", 0.3333, 0.6667, 0.4074], ["N", 0.3333, 0.1667, 0.4074], ["N", 0.5, 0.5, 0.4074], ["N", 0.6667, 0.8333, 0.4074], ["N", 0.5, 0.0, 0.4074], ["N", 0.6667, 0.3333, 0.4074], ["N", 0.8333, 0.6667, 0.4074], ["N", 0.8333, 0.1667, 0.4074], ["Ga", 0.0, 0.5, 0.3668], ["Ga", 0.1667, 0.8333, 0.3668], ["Ga", 0.0, 0.0, 0.3668], ["Ga", 0.1667, 0.3333, 0.3668], ["Ga", 0.3333, 0.6667, 0.3668], ["Ga", 0.3333, 0.1667, 0.3668], ["Ga", 0.5, 0.5, 0.3668], ["Ga", 0.6667, 0.8333, 0.3668], ["Ga", 0.5, 0.0, 0.3668], ["Ga", 0.6667, 0.3333, 0.3668], ["Ga", 0.8333, 0.6667, 0.3668], ["Ga", 0.8333, 0.1667, 0.3668], ["N", 0.1667, 0.6667, 0.3535], ["N", 0.3333, 1.0, 0.3535], ["N", 0.1667, 0.1667, 0.3535], ["N", 0.3333, 0.5, 0.3535], ["N", 0.5, 0.8333, 0.3535], ["N", 0.5, 0.3333, 0.3535], ["N", 0.6667, 0.6667, 0.3535], ["N", 0.8333, 1.0, 0.3535], ["N", 0.6667, 0.1667, 0.3535], ["N", 0.8333, 0.5, 0.3535], ["N", 0.0, 0.8333, 0.3535], ["N", 1.0, 0.3333, 0.3535], ["H", 0.3333, 1.0, 0.3323], ["H", 0.1667, 0.1667, 0.3323], ["H", 0.3333, 0.5, 0.3323], ["H", 0.5, 0.8333, 0.3323], ["H", 0.6667, 0.6667, 0.3323], ["H", 0.6667, 0.1667, 0.3323], ["H", 0.8333, 0.5, 0.3323], ["H", 0.0, 0.8333, 0.3323], ["H", 1.0, 0.3333, 0.3323], ["Ga", 0.9979, 0.4945, 0.9983], ["Ga", 0.1732, 0.831, 0.9994], ["Ga", 0.0025, 0.0053, 0.999], ["Ga", 0.1686, 0.334, 0.0002], ["Ga", 0.3346, 0.6665, 0.0085], ["Ga", 0.3358, 0.1619, 0.9989], ["Ga", 0.5111, 0.512, 0.0007], ["Ga", 0.6698, 0.838, 0.999], ["Ga", 0.5019, 0.0018, 0.0005], ["Ga", 0.6658, 0.3331, 0.001], ["Ga", 0.8381, 0.6786, 0.9983], ["Ga", 0.832, 0.1633, 0.0018], ["N", 0.1638, 0.6603, 0.0136], ["N", 0.3366, 0.9977, 0.0138], ["N", 0.173, 0.1694, 0.013], ["N", 0.3383, 0.501, 0.0138], ["N", 0.5013, 0.8364, 0.0133], ["N", 0.5001, 0.3373, 0.0125], ["N", 0.6721, 0.6751, 0.0144], ["N", 0.8349, 0.9989, 0.0141], ["N", 0.6658, 0.1668, 0.014], ["N", 0.8343, 0.5038, 0.0115], ["N", 0.009, 0.8387, 0.0123], ["N", 0.9996, 0.3316, 0.0132], ["Ga", 0.1638, 0.6659, 0.0548], ["Ga", 0.3335, 0.9999, 0.0541], ["Ga", 0.1674, 0.1662, 0.0535], ["Ga", 0.3339, 0.4977, 0.0551], ["Ga", 0.5029, 0.8361, 0.0549], ["Ga", 0.4995, 0.3334, 0.0536], ["Ga", 0.668, 0.6681, 0.0542], ["Ga", 0.8342, 0.9994, 0.0542], ["Ga", 0.6667, 0.1669, 0.0545], ["Ga", 0.8335, 0.5013, 0.0531], ["Ga", 0.0009, 0.8343, 0.0532], ["Ga", 0.0, 0.3334, 0.0539], ["N", 0.0, 0.5, 0.0672], ["N", 0.1667, 0.8333, 0.0672], ["N", 0.0, 0.0, 0.0672], ["N", 0.1667, 0.3333, 0.0672], ["N", 0.3333, 0.6667, 0.0672], ["N", 0.3333, 0.1667, 0.0672], ["N", 0.5, 0.5, 0.0672], ["N", 0.6667, 0.8333, 0.0672], ["N", 0.5, 0.0, 0.0672], ["N", 0.6667, 0.3333, 0.0672], ["N", 0.8333, 0.6667, 0.0672], ["N", 0.8333, 0.1667, 0.0672], ["Ga", 0.0, 0.5, 0.1078], ["Ga", 0.1667, 0.8333, 0.1078], ["Ga", 0.0, 0.0, 0.1078], ["Ga", 0.1667, 0.3333, 0.1078], ["Ga", 0.3333, 0.6667, 0.1078], ["Ga", 0.3333, 0.1667, 0.1078], ["Ga", 0.5, 0.5, 0.1078], ["Ga", 0.6667, 0.8333, 0.1078], ["Ga", 0.5, 0.0, 0.1078], ["Ga", 0.6667, 0.3333, 0.1078], ["Ga", 0.8333, 0.6667, 0.1078], ["Ga", 0.8333, 0.1667, 0.1078], ["N", 0.1667, 0.6667, 0.1211], ["N", 0.3333, 1.0, 0.1211], ["N", 0.1667, 0.1667, 0.1211], ["N", 0.3333, 0.5, 0.1211], ["N", 0.5, 0.8333, 0.1211], ["N", 0.5, 0.3333, 0.1211], ["N", 0.6667, 0.6667, 0.1211], ["N", 0.8333, 1.0, 0.1211], ["N", 0.6667, 0.1667, 0.1211], ["N", 0.8333, 0.5, 0.1211], ["N", 0.0, 0.8333, 0.1211], ["N", 1.0, 0.3333, 0.1211], ["Ga", 0.1667, 0.6667, 0.1617], ["Ga", 0.3333, 1.0, 0.1617], ["Ga", 0.1667, 0.1667, 0.1617], ["Ga", 0.3333, 0.5, 0.1617], ["Ga", 0.5, 0.8333, 0.1617], ["Ga", 0.5, 0.3333, 0.1617], ["Ga", 0.6667, 0.6667, 0.1617], ["Ga", 0.8333, 1.0, 0.1617], ["Ga", 0.6667, 0.1667, 0.1617], ["Ga", 0.8333, 0.5, 0.1617], ["Ga", 0.0, 0.8333, 0.1617], ["Ga", 1.0, 0.3333, 0.1617], ["N", 0.0, 0.5, 0.175], ["N", 0.1667, 0.8333, 0.175], ["N", 0.0, 0.0, 0.175], ["N", 0.1667, 0.3333, 0.175], ["N", 0.3333, 0.6667, 0.175], ["N", 0.3333, 0.1667, 0.175], ["N", 0.5, 0.5, 0.175], ["N", 0.6667, 0.8333, 0.175], ["N", 0.5, 0.0, 0.175], ["N", 0.6667, 0.3333, 0.175], ["N", 0.8333, 0.6667, 0.175], ["N", 0.8333, 0.1667, 0.175], ["Ga", 0.0, 0.5, 0.2157], ["Ga", 0.1667, 0.8333, 0.2157], ["Ga", 0.0, 0.0, 0.2157], ["Ga", 0.1667, 0.3333, 0.2157], ["Ga", 0.3333, 0.6667, 0.2157], ["Ga", 0.3333, 0.1667, 0.2157], ["Ga", 0.5, 0.5, 0.2157], ["Ga", 0.6667, 0.8333, 0.2157], ["Ga", 0.5, 0.0, 0.2157], ["Ga", 0.6667, 0.3333, 0.2157], ["Ga", 0.8333, 0.6667, 0.2157], ["Ga", 0.8333, 0.1667, 0.2157], ["N", 0.1667, 0.6667, 0.2289], ["N", 0.3333, 1.0, 0.2289], ["N", 0.1667, 0.1667, 0.2289], ["N", 0.3333, 0.5, 0.2289], ["N", 0.5, 0.8333, 0.2289], ["N", 0.5, 0.3333, 0.2289], ["N", 0.6667, 0.6667, 0.2289], ["N", 0.8333, 1.0, 0.2289], ["N", 0.6667, 0.1667, 0.2289], ["N", 0.8333, 0.5, 0.2289], ["N", 0.0, 0.8333, 0.2289], ["N", 1.0, 0.3333, 0.2289], ["H", 0.3333, 1.0, 0.2501], ["H", 0.1667, 0.1667, 0.2501], ["H", 0.3333, 0.5, 0.2501], ["H", 0.5, 0.8333, 0.2501], ["H", 0.6667, 0.6667, 0.2501], ["H", 0.6667, 0.1667, 0.2501], ["H", 0.8333, 0.5, 0.2501], ["H", 0.0, 0.8333, 0.2501], ["H", 1.0, 0.3333, 0.2501], ["N", 0.8276, 0.2809, 0.7867], ["O", 0.8474, 0.9179, 0.7153], ["O", 0.351, 0.7427, 0.8946], ["O", 0.3687, 0.2053, 0.7011], ["O", 0.5192, 0.6956, 0.7164], ["O", 0.7636, 0.2523, 0.8506], ["O", 0.2198, 0.0339, 0.8319], ["O", 0.8023, 0.1304, 0.9643], ["O", 0.498, 0.9372, 0.8429], ["Si", 0.823, 0.1137, 0.7934], ["Pr", 0.7576, 0.0432, 0.865], ["O", 0.335, 0.6477, 0.6186], ["Si", 0.8437, 0.4007, 0.8661], ["O", 0.8718, 0.5234, 0.8418], ["N", 0.7057, 0.9749, 0.8113], ["Pr", 0.9936, 0.2027, 0.9313], ["O", 0.934, 0.6107, 0.7921], ["Pr", 0.895, 0.7353, 0.8753], ["Si", 0.8748, 0.0399, 0.694], ["O", 0.0019, 0.5164, 0.6219], ["N", 0.621, 0.7742, 0.6203], ["O", 0.2605, 0.2164, 0.7423], ["Pr", 0.7016, 0.7388, 0.812], ["Si", 0.0151, 0.5957, 0.8205], ["Pr", 0.6708, 0.9673, 0.645], ["O", 0.5176, 0.1905, 0.915], ["N", 0.8185, 0.0839, 0.7574], ["N", 0.0814, 0.4924, 0.8152], ["O", 0.2703, 0.6547, 0.7005], ["Si", 0.6805, 0.9976, 0.9456], ["O", 0.4654, 0.1856, 0.7887], ["Pr", 0.3011, 0.8876, 0.867], ["N", 0.1214, 0.9699, 0.7111], ["Si", 0.2715, 0.0835, 0.7267], ["Si", 0.3725, 0.3395, 0.7201], ["O", 0.6185, 0.2386, 0.6719], ["O", 0.5381, 0.4954, 0.8164], ["N", 0.6475, 0.8385, 0.9593], ["Pr", 0.9981, 0.0461, 0.7574], ["N", 0.8259, 0.7054, 0.96], ["O", 0.9384, 0.8516, 0.8313], ["N", 0.6133, 0.1549, 0.7469], ["Pr", 0.3546, 0.3404, 0.9394], ["O", 0.4436, 0.643, 0.6646], ["O", 0.6901, 0.7743, 0.8605], ["Si", 0.095, 0.888, 0.8207], ["O", 0.4687, 0.7284, 0.8099], ["O", 0.9939, 0.4889, 0.96], ["N", 0.0248, 0.7282, 0.679], ["Pr", 0.5295, 0.0656, 0.7042], ["O", 0.8947, 0.9909, 0.6626], ["Pr", 0.2161, 0.1767, 0.8671], ["O", 0.6753, 0.6803, 0.9152], ["O", 0.1799, 0.4334, 0.9092], ["Si", 0.7833, 0.2185, 0.7522], ["O", 0.5371, 0.5566, 0.9619], ["Si", 0.5111, 0.1603, 0.9487], ["Si", 0.3862, 0.6063, 0.6975], ["Pr", 0.1967, 0.6412, 0.9323], ["O", 0.0237, 0.6814, 0.913], ["N", 0.327, 0.1199, 0.6234], ["O", 0.4879, 0.9874, 0.6171], ["O", 0.6448, 0.3031, 0.9618], ["Si", 0.9603, 0.7384, 0.7709], ["O", 0.4752, 0.2175, 0.8622], ["Pr", 0.1776, 0.6645, 0.6553], ["O", 0.7445, 0.0671, 0.6898], ["O", 0.1837, 0.3601, 0.9628], ["N", 0.1195, 0.7572, 0.8339], ["N", 0.4594, 0.4809, 0.6213], ["Pr", 0.112, 0.9345, 0.9365], ["O", 0.8179, 0.1673, 0.621], ["Pr", 0.3115, 0.4878, 0.8106], ["O", 0.87, 0.3294, 0.7274], ["Si", 0.4702, 0.0742, 0.7676], ["O", 0.3439, 0.9443, 0.6633], ["O", 0.474, 0.3964, 0.8961], ["O", 0.18, 0.1621, 0.9148], ["Si", 0.5277, 0.898, 0.8119], ["O", 0.5287, 0.4463, 0.728], ["Pr", 0.8246, 0.5143, 0.9366], ["O", 0.0243, 0.183, 0.7023], ["Pr", 0.7099, 0.6795, 0.7264], ["O", 0.5366, 0.0236, 0.957], ["Pr", 0.8337, 0.3424, 0.6524], ["N", 0.2583, 0.4325, 0.8564], ["O", 0.0016, 0.4454, 0.8768], ["Pr", 0.6071, 0.3231, 0.8198], ["N", 0.8254, 0.7689, 0.7675], ["Si", 0.0072, 0.3499, 0.7947], ["O", 0.4615, 0.9454, 0.7869], ["O", 0.0753, 0.4069, 0.6727], ["Pr", 0.4759, 0.3205, 0.6517], ["Pr", 0.0769, 0.514, 0.7321], ["O", 0.013, 0.0366, 0.9614], ["O", 0.2029, 0.843, 0.6189], ["Pr", 0.4851, 0.6334, 0.8831], ["Si", 0.0555, 0.7952, 0.7106], ["O", 0.0873, 0.8845, 0.7859], ["O", 0.0135, 0.2159, 0.8774], ["N", 0.734, 0.4223, 0.8878], ["N", 0.3472, 0.0079, 0.7419], ["Si", 0.3501, 0.9826, 0.6308], ["N", 0.3581, 0.1401, 0.9602], ["O", 0.1196, 0.4083, 0.7677], ["N", 0.9959, 0.191, 0.8036], ["O", 0.6731, 0.3615, 0.6212], ["N", 0.7329, 0.0339, 0.9128], ["Si", 0.4688, 0.6311, 0.6309], ["Si", 0.1181, 0.3896, 0.8772], ["Si", 0.1436, 0.3129, 0.6823], ["O", 0.1052, 0.9268, 0.8853], ["O", 0.1922, 0.2388, 0.6594], ["O", 0.2019, 0.8146, 0.9623], ["Si", 0.678, 0.7047, 0.9486], ["Pr", 0.1086, 0.9945, 0.6613], ["N", 0.2956, 0.421, 0.7025], ["Si", 0.5568, 0.3101, 0.8896], ["N", 0.0029, 0.698, 0.7391]]}, "structure_after_r2scan": {"lattice_angstrom": [[9.567, 5.524, 0.0], [-9.567, 5.524, 0.0], [0.0, 0.0, 48.174]], "sites_fractional": [["Ga", 0.0038, 0.5041, 0.5851], ["Ga", 0.1742, 0.8328, 0.5829], ["Ga", 0.9981, 0.9973, 0.5875], ["Ga", 0.1704, 0.333, 0.5769], ["Ga", 0.335, 0.6658, 0.5803], ["Ga", 0.335, 0.1596, 0.5859], ["Ga", 0.4979, 0.4911, 0.5842], ["Ga", 0.6627, 0.8227, 0.5838], ["Ga", 0.5042, 0.9986, 0.5779], ["Ga", 0.6656, 0.3309, 0.5843], ["Ga", 0.8334, 0.6629, 0.5763], ["Ga", 0.8317, 0.164, 0.5838], ["N", 0.1673, 0.6653, 0.5691], ["N", 0.3338, 0.9981, 0.568], ["N", 0.1689, 0.1636, 0.5707], ["N", 0.3353, 0.4987, 0.5677], ["N", 0.502, 0.8298, 0.5674], ["N", 0.4974, 0.3264, 0.5699], ["N", 0.6653, 0.6589, 0.5685], ["N", 0.8313, 0.9952, 0.5707], ["N", 0.671, 0.1694, 0.5684], ["N", 0.8357, 0.4967, 0.5694], ["N", 0.0042, 0.8315, 0.5706], ["N", 0.0011, 0.3337, 0.5707], ["Ga", 0.1664, 0.6666, 0.5288], ["Ga", 0.3331, 0.0005, 0.5283], ["Ga", 0.1675, 0.1646, 0.5291], ["Ga", 0.3349, 0.5008, 0.5277], ["Ga", 0.5008, 0.8329, 0.5278], ["Ga", 0.4993, 0.332, 0.5296], ["Ga", 0.6648, 0.6658, 0.5281], ["Ga", 0.8329, 0.9991, 0.5298], ["Ga", 0.668, 0.1682, 0.5284], ["Ga", 0.8333, 0.4977, 0.5285], ["Ga", 0.0021, 0.835, 0.5287], ["Ga", 0.9987, 0.3334, 0.5289], ["N", 0.0, 0.5, 0.5152], ["N", 0.1667, 0.8333, 0.5152], ["N", 0.0, 0.0, 0.5152], ["N", 0.1667, 0.3333, 0.5152], ["N", 0.3333, 0.6667, 0.5152], ["N", 0.3333, 0.1667, 0.5152], ["N", 0.5, 0.5, 0.5152], ["N", 0.6667, 0.8333, 0.5152], ["N", 0.5, 0.0, 0.5152], ["N", 0.6667, 0.3333, 0.5152], ["N", 0.8333, 0.6667, 0.5152], ["N", 0.8333, 0.1667, 0.5152], ["Ga", 0.0, 0.5, 0.4746], ["Ga", 0.1667, 0.8333, 0.4746], ["Ga", 0.0, 0.0, 0.4746], ["Ga", 0.1667, 0.3333, 0.4746], ["Ga", 0.3333, 0.6667, 0.4746], ["Ga", 0.3333, 0.1667, 0.4746], ["Ga", 0.5, 0.5, 0.4746], ["Ga", 0.6667, 0.8333, 0.4746], ["Ga", 0.5, 0.0, 0.4746], ["Ga", 0.6667, 0.3333, 0.4746], ["Ga", 0.8333, 0.6667, 0.4746], ["Ga", 0.8333, 0.1667, 0.4746], ["N", 0.1667, 0.6667, 0.4613], ["N", 0.3333, 1.0, 0.4613], ["N", 0.1667, 0.1667, 0.4613], ["N", 0.3333, 0.5, 0.4613], ["N", 0.5, 0.8333, 0.4613], ["N", 0.5, 0.3333, 0.4613], ["N", 0.6667, 0.6667, 0.4613], ["N", 0.8333, 1.0, 0.4613], ["N", 0.6667, 0.1667, 0.4613], ["N", 0.8333, 0.5, 0.4613], ["N", 0.0, 0.8333, 0.4613], ["N", 1.0, 0.3333, 0.4613], ["Ga", 0.1667, 0.6667, 0.4207], ["Ga", 0.3333, 1.0, 0.4207], ["Ga", 0.1667, 0.1667, 0.4207], ["Ga", 0.3333, 0.5, 0.4207], ["Ga", 0.5, 0.8333, 0.4207], ["Ga", 0.5, 0.3333, 0.4207], ["Ga", 0.6667, 0.6667, 0.4207], ["Ga", 0.8333, 1.0, 0.4207], ["Ga", 0.6667, 0.1667, 0.4207], ["Ga", 0.8333, 0.5, 0.4207], ["Ga", 0.0, 0.8333, 0.4207], ["Ga", 1.0, 0.3333, 0.4207], ["N", 0.0, 0.5, 0.4074], ["N", 0.1667, 0.8333, 0.4074], ["N", 0.0, 0.0, 0.4074], ["N", 0.1667, 0.3333, 0.4074], ["N", 0.3333, 0.6667, 0.4074], ["N", 0.3333, 0.1667, 0.4074], ["N", 0.5, 0.5, 0.4074], ["N", 0.6667, 0.8333, 0.4074], ["N", 0.5, 0.0, 0.4074], ["N", 0.6667, 0.3333, 0.4074], ["N", 0.8333, 0.6667, 0.4074], ["N", 0.8333, 0.1667, 0.4074], ["Ga", 0.0, 0.5, 0.3668], ["Ga", 0.1667, 0.8333, 0.3668], ["Ga", 0.0, 0.0, 0.3668], ["Ga", 0.1667, 0.3333, 0.3668], ["Ga", 0.3333, 0.6667, 0.3668], ["Ga", 0.3333, 0.1667, 0.3668], ["Ga", 0.5, 0.5, 0.3668], ["Ga", 0.6667, 0.8333, 0.3668], ["Ga", 0.5, 0.0, 0.3668], ["Ga", 0.6667, 0.3333, 0.3668], ["Ga", 0.8333, 0.6667, 0.3668], ["Ga", 0.8333, 0.1667, 0.3668], ["N", 0.1667, 0.6667, 0.3535], ["N", 0.3333, 1.0, 0.3535], ["N", 0.1667, 0.1667, 0.3535], ["N", 0.3333, 0.5, 0.3535], ["N", 0.5, 0.8333, 0.3535], ["N", 0.5, 0.3333, 0.3535], ["N", 0.6667, 0.6667, 0.3535], ["N", 0.8333, 1.0, 0.3535], ["N", 0.6667, 0.1667, 0.3535], ["N", 0.8333, 0.5, 0.3535], ["N", 0.0, 0.8333, 0.3535], ["N", 1.0, 0.3333, 0.3535], ["H", 0.3333, 1.0, 0.3323], ["H", 0.1667, 0.1667, 0.3323], ["H", 0.3333, 0.5, 0.3323], ["H", 0.5, 0.8333, 0.3323], ["H", 0.6667, 0.6667, 0.3323], ["H", 0.6667, 0.1667, 0.3323], ["H", 0.8333, 0.5, 0.3323], ["H", 0.0, 0.8333, 0.3323], ["H", 1.0, 0.3333, 0.3323], ["Ga", 0.9977, 0.4972, 0.9973], ["Ga", 0.1715, 0.8326, 0.9985], ["Ga", 0.0008, 0.0046, 0.998], ["Ga", 0.1673, 0.3333, 0.0006], ["Ga", 0.3334, 0.6662, 0.0073], ["Ga", 0.337, 0.1682, 0.9973], ["Ga", 0.5042, 0.5111, 0.0032], ["Ga", 0.668, 0.8402, 0.9998], ["Ga", 0.5002, 0.0029, 0.9995], ["Ga", 0.6658, 0.3354, 0.0005], ["Ga", 0.8276, 0.6751, 0.9975], ["Ga", 0.8312, 0.1653, 0.0015], ["N", 0.1634, 0.6627, 0.0132], ["N", 0.3356, 0.0014, 0.0129], ["N", 0.1713, 0.1675, 0.0128], ["N", 0.3318, 0.5, 0.0155], ["N", 0.4986, 0.8377, 0.0134], ["N", 0.5005, 0.3389, 0.0129], ["N", 0.6687, 0.677, 0.0154], ["N", 0.8352, 0.0013, 0.014], ["N", 0.6645, 0.1679, 0.0137], ["N", 0.8335, 0.5049, 0.0114], ["N", 0.0033, 0.8357, 0.0113], ["N", 0.9982, 0.3337, 0.013], ["Ga", 0.1637, 0.666, 0.0542], ["Ga", 0.3336, 0.0005, 0.0533], ["Ga", 0.1674, 0.1658, 0.0531], ["Ga", 0.3328, 0.4982, 0.0554], ["Ga", 0.5021, 0.836, 0.0546], ["Ga", 0.4994, 0.3329, 0.0536], ["Ga", 0.6683, 0.6687, 0.0546], ["Ga", 0.8345, 0.9999, 0.0539], ["Ga", 0.6664, 0.167, 0.054], ["Ga", 0.8335, 0.5015, 0.0526], ["Ga", 0.0001, 0.834, 0.0524], ["Ga", 0.9999, 0.3339, 0.0535], ["N", 0.0, 0.5, 0.0672], ["N", 0.1667, 0.8333, 0.0672], ["N", 0.0, 0.0, 0.0672], ["N", 0.1667, 0.3333, 0.0672], ["N", 0.3333, 0.6667, 0.0672], ["N", 0.3333, 0.1667, 0.0672], ["N", 0.5, 0.5, 0.0672], ["N", 0.6667, 0.8333, 0.0672], ["N", 0.5, 0.0, 0.0672], ["N", 0.6667, 0.3333, 0.0672], ["N", 0.8333, 0.6667, 0.0672], ["N", 0.8333, 0.1667, 0.0672], ["Ga", 0.0, 0.5, 0.1078], ["Ga", 0.1667, 0.8333, 0.1078], ["Ga", 0.0, 0.0, 0.1078], ["Ga", 0.1667, 0.3333, 0.1078], ["Ga", 0.3333, 0.6667, 0.1078], ["Ga", 0.3333, 0.1667, 0.1078], ["Ga", 0.5, 0.5, 0.1078], ["Ga", 0.6667, 0.8333, 0.1078], ["Ga", 0.5, 0.0, 0.1078], ["Ga", 0.6667, 0.3333, 0.1078], ["Ga", 0.8333, 0.6667, 0.1078], ["Ga", 0.8333, 0.1667, 0.1078], ["N", 0.1667, 0.6667, 0.1211], ["N", 0.3333, 1.0, 0.1211], ["N", 0.1667, 0.1667, 0.1211], ["N", 0.3333, 0.5, 0.1211], ["N", 0.5, 0.8333, 0.1211], ["N", 0.5, 0.3333, 0.1211], ["N", 0.6667, 0.6667, 0.1211], ["N", 0.8333, 1.0, 0.1211], ["N", 0.6667, 0.1667, 0.1211], ["N", 0.8333, 0.5, 0.1211], ["N", 0.0, 0.8333, 0.1211], ["N", 1.0, 0.3333, 0.1211], ["Ga", 0.1667, 0.6667, 0.1617], ["Ga", 0.3333, 1.0, 0.1617], ["Ga", 0.1667, 0.1667, 0.1617], ["Ga", 0.3333, 0.5, 0.1617], ["Ga", 0.5, 0.8333, 0.1617], ["Ga", 0.5, 0.3333, 0.1617], ["Ga", 0.6667, 0.6667, 0.1617], ["Ga", 0.8333, 1.0, 0.1617], ["Ga", 0.6667, 0.1667, 0.1617], ["Ga", 0.8333, 0.5, 0.1617], ["Ga", 0.0, 0.8333, 0.1617], ["Ga", 1.0, 0.3333, 0.1617], ["N", 0.0, 0.5, 0.175], ["N", 0.1667, 0.8333, 0.175], ["N", 0.0, 0.0, 0.175], ["N", 0.1667, 0.3333, 0.175], ["N", 0.3333, 0.6667, 0.175], ["N", 0.3333, 0.1667, 0.175], ["N", 0.5, 0.5, 0.175], ["N", 0.6667, 0.8333, 0.175], ["N", 0.5, 0.0, 0.175], ["N", 0.6667, 0.3333, 0.175], ["N", 0.8333, 0.6667, 0.175], ["N", 0.8333, 0.1667, 0.175], ["Ga", 0.0, 0.5, 0.2157], ["Ga", 0.1667, 0.8333, 0.2157], ["Ga", 0.0, 0.0, 0.2157], ["Ga", 0.1667, 0.3333, 0.2157], ["Ga", 0.3333, 0.6667, 0.2157], ["Ga", 0.3333, 0.1667, 0.2157], ["Ga", 0.5, 0.5, 0.2157], ["Ga", 0.6667, 0.8333, 0.2157], ["Ga", 0.5, 0.0, 0.2157], ["Ga", 0.6667, 0.3333, 0.2157], ["Ga", 0.8333, 0.6667, 0.2157], ["Ga", 0.8333, 0.1667, 0.2157], ["N", 0.1667, 0.6667, 0.2289], ["N", 0.3333, 1.0, 0.2289], ["N", 0.1667, 0.1667, 0.2289], ["N", 0.3333, 0.5, 0.2289], ["N", 0.5, 0.8333, 0.2289], ["N", 0.5, 0.3333, 0.2289], ["N", 0.6667, 0.6667, 0.2289], ["N", 0.8333, 1.0, 0.2289], ["N", 0.6667, 0.1667, 0.2289], ["N", 0.8333, 0.5, 0.2289], ["N", 0.0, 0.8333, 0.2289], ["N", 1.0, 0.3333, 0.2289], ["H", 0.3333, 1.0, 0.2501], ["H", 0.1667, 0.1667, 0.2501], ["H", 0.3333, 0.5, 0.2501], ["H", 0.5, 0.8333, 0.2501], ["H", 0.6667, 0.6667, 0.2501], ["H", 0.6667, 0.1667, 0.2501], ["H", 0.8333, 0.5, 0.2501], ["H", 0.0, 0.8333, 0.2501], ["H", 1.0, 0.3333, 0.2501], ["N", 0.847, 0.3158, 0.79], ["O", 0.8482, 0.9385, 0.7175], ["O", 0.3502, 0.784, 0.8943], ["O", 0.3991, 0.2318, 0.7047], ["O", 0.5401, 0.7074, 0.714], ["O", 0.8056, 0.2798, 0.8501], ["O", 0.2487, 0.0747, 0.83], ["O", 0.8093, 0.1367, 0.9639], ["O", 0.5338, 0.9219, 0.848], ["Si", 0.8551, 0.1511, 0.7966], ["Pr", 0.7985, 0.0658, 0.8651], ["O", 0.3393, 0.6513, 0.6182], ["Si", 0.8687, 0.422, 0.8675], ["O", 0.9002, 0.5542, 0.8449], ["N", 0.7356, 0.004, 0.8121], ["Pr", 0.0049, 0.2151, 0.9321], ["O", 0.955, 0.6393, 0.7941], ["Pr", 0.9429, 0.7751, 0.8721], ["Si", 0.8811, 0.0572, 0.6945], ["O", 0.0096, 0.526, 0.6227], ["N", 0.6264, 0.7803, 0.6215], ["O", 0.2706, 0.2281, 0.7443], ["Pr", 0.7286, 0.7578, 0.8131], ["Si", 0.0411, 0.6319, 0.8224], ["Pr", 0.6656, 0.9698, 0.646], ["O", 0.5329, 0.1766, 0.9142], ["N", 0.8644, 0.1331, 0.761], ["N", 0.1097, 0.53, 0.8186], ["O", 0.2839, 0.6666, 0.7018], ["Si", 0.6873, 0.004, 0.9452], ["O", 0.5004, 0.2073, 0.7891], ["Pr", 0.344, 0.9451, 0.8631], ["N", 0.1408, 0.992, 0.712], ["Si", 0.2923, 0.1026, 0.7279], ["Si", 0.3876, 0.3585, 0.7236], ["O", 0.6574, 0.3118, 0.6775], ["O", 0.5655, 0.5153, 0.8177], ["N", 0.6466, 0.8467, 0.9604], ["Pr", 0.0115, 0.0477, 0.7542], ["N", 0.78, 0.6757, 0.96], ["O", 0.9694, 0.9056, 0.8295], ["N", 0.6368, 0.1336, 0.7515], ["Pr", 0.3686, 0.3868, 0.9344], ["O", 0.4371, 0.6462, 0.6641], ["O", 0.7374, 0.8075, 0.8626], ["Si", 0.121, 0.9296, 0.8193], ["O", 0.5035, 0.7447, 0.81], ["O", 0.9941, 0.4972, 0.959], ["N", 0.0553, 0.7537, 0.679], ["Pr", 0.5644, 0.1211, 0.7053], ["O", 0.897, 0.9983, 0.6645], ["Pr", 0.2472, 0.2099, 0.8682], ["O", 0.5897, 0.6423, 0.9184], ["O", 0.2043, 0.4592, 0.9116], ["Si", 0.8056, 0.2503, 0.7557], ["O", 0.5, 0.5669, 0.9673], ["Si", 0.518, 0.1693, 0.9481], ["Si", 0.3984, 0.6168, 0.6977], ["Pr", 0.1828, 0.6603, 0.9274], ["O", 0.0134, 0.7111, 0.9134], ["N", 0.336, 0.1223, 0.625], ["O", 0.5028, 0.996, 0.616], ["O", 0.6519, 0.3121, 0.9613], ["Si", 0.9817, 0.761, 0.7711], ["O", 0.5091, 0.2021, 0.86], ["Pr", 0.1933, 0.6677, 0.6554], ["O", 0.758, 0.0961, 0.6891], ["O", 0.1837, 0.3532, 0.9637], ["N", 0.1353, 0.7965, 0.8351], ["N", 0.4656, 0.486, 0.622], ["Pr", 0.1469, 0.9719, 0.9347], ["O", 0.8167, 0.1661, 0.6217], ["Pr", 0.3338, 0.5065, 0.8117], ["O", 0.8683, 0.3584, 0.7302], ["Si", 0.4889, 0.0807, 0.7707], ["O", 0.4014, 0.9687, 0.664], ["O", 0.4658, 0.3544, 0.8933], ["O", 0.1855, 0.1855, 0.9153], ["Si", 0.5578, 0.9126, 0.8144], ["O", 0.5344, 0.4665, 0.736], ["Pr", 0.8231, 0.5211, 0.9356], ["O", 0.0314, 0.1972, 0.7042], ["Pr", 0.727, 0.6893, 0.7271], ["O", 0.5419, 0.0332, 0.9581], ["Pr", 0.8436, 0.3469, 0.6512], ["N", 0.2917, 0.4745, 0.8591], ["O", 0.0257, 0.4748, 0.8814], ["Pr", 0.6446, 0.3508, 0.8197], ["N", 0.8464, 0.7908, 0.768], ["Si", 0.0314, 0.395, 0.7964], ["O", 0.4691, 0.9577, 0.7938], ["O", 0.0893, 0.4171, 0.6735], ["Pr", 0.4819, 0.3258, 0.6516], ["Pr", 0.0897, 0.5385, 0.7313], ["O", 0.0097, 0.0291, 0.9604], ["O", 0.2208, 0.8488, 0.6214], ["Pr", 0.5008, 0.7033, 0.8798], ["Si", 0.0805, 0.8188, 0.7105], ["O", 0.1114, 0.9122, 0.7845], ["O", 0.0422, 0.2477, 0.8774], ["N", 0.7442, 0.4191, 0.8888], ["N", 0.3747, 0.0327, 0.7434], ["Si", 0.3699, 0.9913, 0.6318], ["N", 0.3689, 0.163, 0.9585], ["O", 0.1403, 0.4549, 0.7693], ["N", 0.0289, 0.24, 0.8062], ["O", 0.6718, 0.3499, 0.6215], ["N", 0.7428, 0.0361, 0.9124], ["Si", 0.4735, 0.6364, 0.6308], ["Si", 0.1462, 0.4209, 0.8789], ["Si", 0.1568, 0.3227, 0.6842], ["O", 0.1572, 0.9687, 0.8851], ["O", 0.2049, 0.2427, 0.6626], ["O", 0.2071, 0.8246, 0.9617], ["Si", 0.6413, 0.6936, 0.9502], ["Pr", 0.1047, 0.9968, 0.6579], ["N", 0.3091, 0.4332, 0.7043], ["Si", 0.5712, 0.2935, 0.8885], ["N", 0.0239, 0.7203, 0.7393]]}, "definitions": "The barrier for holes is the channel's valence edge less the insulator's, and that for electrons is the insulator's conduction edge less the channel's. By our own rule, the glass's valence edge passes over one filled level for every 20 anions, which in oxides usually puts it 0.2 to 0.7 eV under the highest, and with nitrogen can put it further. Its conduction edge passes over up to as many empty levels that are spread over fewer than ten atoms.", "run_times": ["r²SCAN and HSE06 on the channel's crystal in our DFT code (4 atoms): 11 s on 16 vCPUs (Intel Xeon).", "melt, quench and vibrations of the glass with PET-MAD, 6 runs (106 atoms): 2,339 to 2,824 s each on 4 vCPUs (AMD EPYC).", "r²SCAN relaxation of the glass in our DFT code, 6 runs (106 atoms): 173 to 941 s each on 16 vCPUs (AMD EPYC, Intel Xeon).", "levels of the glass in our DFT code, once with HSE06 and twice with dielectric-dependent PBE0, 6 runs (106 atoms): 170 to 222 s each on 16 vCPUs (AMD EPYC).", "melt and quench of the insulator on the channel with PET-MAD, 10 runs (287 atoms): 874 to 1,986 s each on 16 vCPUs (AMD EPYC, Intel Xeon).", "r²SCAN relaxation of the stack in our DFT code, 10 runs (377 atoms): 441 to 868 s each on 16 vCPUs (AMD EPYC)."]}